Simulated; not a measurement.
{"formula": "Ag2AsPSe4", "space_group": "P1", "property": "Pockels effect", "method": {"name": "r²SCAN perturbation theory for χ⁽²⁾, the Raman tensors and the Born charges, and r²SCAN+rVV10 finite displacements for the vibrations at Γ, in a clamped cell at 0 K and at low optical frequency", "program": "The DFT code, with our own scripts for combining those by Veithen, Gonze and Ghosez's formula", "known_error": "In our tests on ten bulk crystals with gaps over 1.5 eV in r²SCAN, a main entry was typically 16% from the measured one and 0.6 to 1.3 times it, but three or four times off against films of AlN and GaN, and other entries were rougher."}, "notes": ["r is in Voigt's notation, with x along a and y in the plane of a and b. Symmetry gives the entries that aren't listed, and all change sign in the inverted crystal.", "Each largest value is over all polarisations of the light and directions of the field. The field's sense, which isn't given, is the one that makes r positive, and its parts' signs follow that.", "A field E changes the refractive index n by −n³rE/2.", "The electrons' and the ions' parts are given for the six largest entries only.", "The remaining notes are on the crystal's structure and ground state.", "r²SCAN+rVV10 puts Cu's and Ag's filled d levels too high, so such a compound's gap is typically 0.6 to 1.1 eV too narrow, and can close."], "values": {"largest_r_pm_per_V": 7.85, "largest_n3r_pm_per_V": 158, "largest_n3r_over_the_permittivity_along_the_field_pm_per_V": 18.3, "of_the_largest_r": {"light_polarised": "at θ = 59° from z and φ = 60° from x", "field": "at θ = 49° from z and φ = 65° from x", "electrons_part_pm_per_V": 4.58, "ions_part_pm_per_V": 3.28, "clamped_permittivity_along_the_field": 8.93, "vibrations_that_give_most": [{"frequency_cm-1": 224, "part_pm_per_V": 0.83, "kinetic_energy": "60% on Se and 38% on As"}, {"frequency_cm-1": 124, "part_pm_per_V": 0.61, "kinetic_energy": "81% on Se"}]}, "of_the_largest_n3r": {"light_polarised": "at θ = 46° from z and φ = 63° from x", "field": "at θ = 47° from z and φ = 62° from x", "refractive_index": 2.757, "r_pm_per_V": 7.52, "electrons_part_pm_per_V": 4.38, "ions_part_pm_per_V": 3.14, "vibrations_that_give_most": [{"frequency_cm-1": 224, "part_pm_per_V": 0.84, "kinetic_energy": "60% on Se and 38% on As"}, {"frequency_cm-1": 124, "part_pm_per_V": 0.57, "kinetic_energy": "81% on Se"}]}, "of_the_largest_n3r_over_the_permittivity": {"light_polarised": "at θ = 47° from z and φ = 66° from x", "field": "at θ = 60° from z and φ = 54° from x", "refractive_index": 2.756, "r_pm_per_V": 7.27, "electrons_part_pm_per_V": 4.33, "ions_part_pm_per_V": 2.94, "clamped_permittivity_along_the_field": 8.31, "vibrations_that_give_most": [{"frequency_cm-1": 224, "part_pm_per_V": 0.73, "kinetic_energy": "60% on Se and 38% on As"}, {"frequency_cm-1": 124, "part_pm_per_V": 0.47, "kinetic_energy": "81% on Se"}]}, "r_pm_per_V": {"r22": -6.72, "r11": -4.51, "r43": -2.41, "r63": -2.3, "r32": -2.2, "r53": -2.04, "r52": -2.02, "r41": -1.92, "r33": -1.55, "r31": -1.47, "r51": 1.31, "r61": -1.1, "r23": -0.99, "r21": 0.56, "r62": -0.47, "r13": 0.38, "r12": -0.28, "r42": 0.13}, "electrons_parts_pm_per_V": {"r22": -3.46, "r11": -2.31, "r43": -1.02, "r63": -2.2, "r32": -0.78, "r53": -1.4}, "ions_parts_pm_per_V": {"r22": -3.27, "r11": -2.19, "r43": -1.39, "r63": -0.09, "r32": -1.42, "r53": -0.65}, "refractive_indices_for_light_polarised": {"at θ = 89° from z and φ = 50° from x": 2.59, "at θ = 29° from z and φ = −42° from x": 2.929, "at θ = 61° from z and φ = 140° from x": 3.008}}, "structure": {"cell": {"a": 5.795, "b": 5.79, "c": 6.183, "alpha": 90.95, "beta": 91.35, "gamma": 99.41}, "sites": [["Ag", "1a", 0, 0, 0], ["Ag", "1a", -0.0169, 1.0108, 0.4965], ["As", "1a", 0.3582, 0.618, 0.8109], ["P", "1a", 0.5884, 0.3524, 0.3123], ["Se", "1a", 0.2408, 0.4038, 0.1378], ["Se", "1a", 0.3958, 0.2453, 0.6279], ["Se", "1a", 0.6195, 0.9776, 0.2375], ["Se", "1a", 0.9596, 0.6384, 0.7433]], "relaxed_in": "r²SCAN+rVV10", "starting_structure": "a calculated one from the Alexandria database"}, "ground_state": {"method": "r²SCAN+rVV10", "program": "dft", "energy_above_hull_meV_per_atom": 87, "magnetic_order": "none"}, "notes_on_the_results": {"notes": ["The electrons' response keeps r²SCAN's own gap, which is about 1.7 eV on its k-mesh, though a mesh can miss the band edges. The cell is clamped, as above its acoustic resonances, so the part that a piezoelectric strain adds is left out."]}, "run_times": {"this_property": ["r²SCAN DFPT Raman tensors and χ⁽²⁾ with their ground state (8 atoms, 4×4×4 k-mesh, 7×7×7 k-mesh for the density and further k-points of its own for the field's response): 19 min on 16 vCPUs (Intel Xeon).", "r²SCAN+rVV10 finite-difference Γ-point phonons with their ground state (8 atoms, 90 k-points): 5.5 min on 16 vCPUs (Intel Xeon).", "r²SCAN DFPT permittivity and Born charges with their ground state (8 atoms, 90 k-points, further k-points of its own for the field's response): 62 s on 16 vCPUs (Intel Xeon).", "Together these used 6.8 vCPU-hours."]}}